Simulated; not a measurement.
{"formula": "YNiGa3Al", "space_group": "Cmcm", "property": "electric field gradients and quadrupole couplings", "method": {"name": "r²SCAN", "program": "our DFT code", "known_error": "In our tests on 74 crystals, 83 quadrupole couplings of various elements lay typically 10% from the measured ones, and within 25% four times in five, though small ones can be far off."}, "notes": ["The gradients are for atoms at rest. Vzz is the tensor's principal value of largest size. A coupling is the size of eQVzz/h, for the isotope's tabulated quadrupole moment Q (Stone, IAEA, INDC(NDS)-0833, 2021). A site's number counts its element's sites in the structure's order.", "The gradient at Ni is less sure than the known error says. In our repeats of gradients over 0.3 × 10²¹ V/m² that passed our other checks, our DFT code's and VASP's sizes differed by over a quarter at 17 of 48 sites of Ni and 12 of 44 of Ir, against 4% of all others."], "caution": "Some of these results are doubtful; see the notes after them.", "structure": {"cell": {"a": 4.036, "b": 15.255, "c": 6.531}, "sites": [["Y", "4c", 0, 0.3811, 0.25], ["Ni", "4c", 0, 0.726, 0.25], ["Ga", "4a", 0, 0, 0], ["Ga", "8f", 0, 0.1859, 0.053], ["Al", "4c", 0, 0.5751, 0.25]], "relaxed_in": "r²SCAN", "starting_structure": "a calculated one from the Open Quantum Materials Database"}, "values": {"sites": {"Y": {"Vzz_1e21_V_per_m2": 3.74, "asymmetry": 0.17}, "Ni": {"Vzz_1e21_V_per_m2": -2.35, "asymmetry": 0.09, "isotope": "61Ni", "quadrupole_coupling_size_MHz": 9.21, "highest_NQR_line_MHz": 4.61}, "Ga1": {"Vzz_1e21_V_per_m2": 4.28, "asymmetry": 0.03, "isotope": "69Ga", "quadrupole_coupling_size_MHz": 17.7, "highest_NQR_line_MHz": 8.85}, "Ga2": {"Vzz_1e21_V_per_m2": 6.83, "asymmetry": 0.55, "isotope": "69Ga", "quadrupole_coupling_size_MHz": 28.2, "highest_NQR_line_MHz": 14.8}, "Al": {"Vzz_1e21_V_per_m2": -3.57, "asymmetry": 0.17, "Vzz_axis": "along b (towards a neighbouring Ni)", "isotope": "27Al", "quadrupole_coupling_size_MHz": 12.7, "highest_NQR_line_MHz": 3.78}}}, "ground_state": {"method": "r²SCAN", "program": "our DFT code", "energy_above_hull_meV_per_atom": 70, "magnetic_order": "none"}, "notes_on_the_results": {"notes": ["By Löwdin's projections, Al's p orbital along the axis of Vzz holds 0.80 electrons, and the two across it 0.62 each on average. These counts move charge from anions to cations, so they compare only between sites with like neighbours, and to about 0.03 electron. In our tests an imbalance of under 0.2 electron followed the gradient poorly.", "At Y, Ni, Ga1 and Ga2, a coarser mesh of k-points may change the gradient by up to a quarter, or by 0.04 × 10²¹ V/m² where it is small."]}, "run_times": {"this_property": ["Our DFT code, r²SCAN single point with electric field gradients, 2 runs (12 atoms): 11 s (480 k-points) and 20 s (1,080 k-points) on 16 vCPUs (AMD EPYC).", "Our DFT code, r²SCAN single point (12 atoms, 480 k-points): 17 s on 16 vCPUs (AMD EPYC).", "Together these used 13 vCPU-minutes."]}}